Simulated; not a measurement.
{"step": "Mo(NH2)(Cp)* → MoCp(NH)* + H*", "abbreviations": {"Cp": "cyclopentadienyl, C5H5"}, "face": "β-Mo₂N(001)", "about": "Part of a network of reactions for the thermal atomic layer deposition of Mo2N on itself. The slab was cut from the crystal at rev-vdW-DF2's lattice (a = 4.244, c = 7.987 Å), and is 10.3 Å thick, with its lowest 67% of atoms held and Mo and N outermost. In rev-vdW-DF2 it had the lowest surface energy of 12 endings with the film's own formula, of 8 low-index faces that aren't polar, each in its smallest cell. In rev-vdW-DF2's tests of this slab with Cl, CO and an adatom, a finer k-mesh than the energies' moved an energy of adsorption by up to 0.03 eV (1.3%), a wider cell (where the site was the same) by 0.01 eV (0.4%), and more held layers by 0.01 eV (0.6%), where the percentages are of those energies' mean size. In rev-vdW-DF2 3.5% of the bulk crystal's phonon modes are imaginary, down to 125i cm⁻¹, so it may distort, though this slab didn't. By that functional's static energies this ending would take up more N wherever the film is stable, so a lone fragment here binds to a face that would probably be partly covered. Vibrations are taken on a rigid slab, so by the reduced mass the stretch of a bond to one of its N, other than H's, can be a quarter or more too low. The film is taken to be this form of the crystal, though it may grow in another, or be amorphous.", "method": "Plane-wave PAW DFT in our DFT code. rev-vdW-DF2 made the structures and vibrations, from starts that learned potentials proposed, and r²SCAN+rVV10, optB88-vdW and RPBE are single points on those structures. optB88-vdW is close kin to rev-vdW-DF2, so their agreement shows little, and RPBE has no dispersion, so it binds large fragments too weakly. A star marks what is adsorbed. Each fragment is alone in its cell on a clean face, where a film that grows is crowded and rough. Energies are electronic, with no zero-point energy unless they say so. The slab is Mo72N36, with its lowest 72 atoms held, in a cell of 1.08 nm² by 27.5 Å, with a dipole correction. Its k-mesh is 2×2 shifted for structures and 3×3 shifted for energies, which are extrapolated from a Gaussian smearing of 0.2 eV. Each energy had a search for lower electronic states. rev-vdW-DF2's also tested for a magnet, and the other methods have spin only where it found one. Wavenumbers are with the slab held still, so by the reduced mass the stretch of a bond to one of its atoms is too low, by up to about half where that atom is much the lighter. Reactants and products are each at their lowest found, and apart, from runs that aren't among those timed here. Atoms count as bonded within 1.22 times the sum of their covalent radii plus 0.1 Å, and hollows of different stacking aren't told apart.", "search": "The learned potential PET-MAD began 18 scans and 40 guesses with the bonds half made, and refined the lowest, which it also tried at 24 other places. Another learned potential climbed from 32 copies of the lowest tops. DFT tried 3 of the lowest paths, and a lower one may exist. Moves between sites and conformers are taken to be faster than the step. One calculator jumped between all these structures, which is the likely cause of any warning on its trajectory's energy.", "known_errors": ["Against 15 barriers of small molecules on Ru, Rh, Ir and NiAl, derived from measurements (three are those of functionals that match molecular beams, one of them RPBE), the mean absolute error was 0.41 eV (46% of the mean size) in rev-vdW-DF2, 0.50 (55%) in r²SCAN+rVV10, 0.35 (39%) in optB88-vdW and 0.16 (18%) in RPBE. On average rev-vdW-DF2 put the 7 from the gas 0.56 eV (77%) too low, the 5 splittings on the surface 0.29 eV (31%) too low and the 3 recombinations 0.28 eV (22%) too high. In rev-vdW-DF2, 29 differences between them of over 0.2 eV (0.87 on average) were 58% off, and 86% had the right sign. So rev-vdW-DF2 missed our pass mark (0.2 eV and 25%, with differences under 50% off and 85% right in sign). RPBE met it. Trends between faces are barely tested. No measured case had a halogen, a precursor or a large ligand, or was on Mo or a silicide.", "In all 26 whole reactions that were checked against tabulated enthalpies (of metal halides, carbonyls and RuO₄), all four methods put the way from the gaseous precursor to the film too far uphill, by a mean 1.6 to 1.9 eV a molecule (47% to 57% of the mean size). Their spread doesn't show this error, and how it's shared among the steps is unknown.", "A random 162 steps were searched again on PET-MAD alone, about three times as hard and from another seed. In rev-vdW-DF2 its top was over 0.1 eV lower (about 14% of a typical barrier) in 24, and that much higher in 11. Only 10 of the lower ones were converged saddles that lead to the products, and those were at most 0.5 eV lower.", "As a test of the program alone, VASP made r²SCAN+rVV10 single points on the same structures for 1099 steps of smaller fragments without spin. Its barriers differed from our DFT code's by a mean 0.004 eV (0.6% of their mean size), and by at most 0.03."], "outcome": "The top is a saddle that was converged on DFT's forces, with a negative curvature along its mode. DFT relaxations from its two sides gave the structures before and after it. Those could stop at 0.05 eV/Å, so either may be a shelf and no true minimum.", "top_above_the_reactants_eV": {"rev-vdW-DF2": 0.96, "r²SCAN+rVV10": 1.04, "optB88-vdW": 1.0, "RPBE": 0.98, "range": "0.08 eV, 8% of their mean size (0.08 eV without RPBE)"}, "reaction_energy_eV": {"rev-vdW-DF2": -0.32, "r²SCAN+rVV10": -0.35, "optB88-vdW": -0.36, "RPBE": -0.42, "range": "0.10 eV, 28% of their mean size (0.04 eV without RPBE)", "signs": "agree"}, "rates": {"about": "By transition-state theory, at kT/h over the highest in free energy of the top and the two sides, with no tunnelling, diffusion or count of equivalent paths. Where two fragments meet, a constant is per site, and is to be multiplied by both coverages. The adsorbate's atoms vibrate harmonically on a rigid slab, with imaginary modes and those under 50 cm⁻¹ raised to that, which understates the entropy of what is loosely bound.", "°C": [200, 300, 400], "forward": {"rev-vdW-DF2_zero_point_change_to_the_top_eV": -0.18, "rev-vdW-DF2_prefactor_over_the_top_at_300_°C_per_s": "7.0e+12", "log10_rate_constant_per_s": {"rev-vdW-DF2": [4.4, 5.9, 7.0], "r²SCAN+rVV10": [3.6, 5.2, 6.4], "optB88-vdW": [4.1, 5.6, 6.8], "RPBE": [4.3, 5.8, 6.9], "range": [0.8, 0.7, 0.6], "range_without_RPBE": [0.8, 0.7, 0.6]}}, "backward": {"rev-vdW-DF2_zero_point_change_to_the_top_eV": -0.04, "rev-vdW-DF2_prefactor_over_the_top_at_300_°C_per_s": "3.6e+12", "log10_rate_constant_per_s": {"rev-vdW-DF2": [-0.7, 1.6, 3.3], "r²SCAN+rVV10": [-1.9, 0.7, 2.5], "optB88-vdW": [-1.6, 0.9, 2.7], "RPBE": [-1.9, 0.6, 2.4], "range": [1.2, 1.0, 0.9], "range_without_RPBE": [1.2, 0.9, 0.8]}}}, "in_rev-vdW-DF2": {"apart": {"Mo(NH2)(Cp)*": "Mo to 4 Mo; C to 1 Mo; H to 1 Mo; N to 1 Mo", "MoCp(NH)*": "Mo to 4 Mo and 1 N; N to 2 Mo", "H*": "H to 4 Mo"}, "along_the_path": {"before": {"eV_against_the_top_on_the_structures_mesh": -0.97, "parting_N12–H14_Å": 1.03, "bonded": "Mo to 4 Mo; C to 1 Mo; H to 1 Mo; N to 1 Mo"}, "top": {"eV_against_the_top_on_the_structures_mesh": 0.0, "parting_N12–H14_Å": 1.4, "bonded": "Mo to 4 Mo; C to 1 Mo; H to 1 Mo (×2); N to 1 Mo"}, "after": {"eV_against_the_top_on_the_structures_mesh": -1.19, "parting_N12–H14_Å": 2.87, "bonded": "Mo to 4 Mo; C to 1 Mo; H to 1 Mo; N to 1 Mo; H to 4 Mo"}}, "at_the_top": {"bonds_to_the_slab_Å": {"Mo1–Mo(s)": [2.71, 2.73, 2.77, 2.96], "C4–Mo(s)": [2.48], "H5–Mo(s)": [2.15], "N12–Mo(s)": [2.11], "H14–Mo(s)": [1.9]}, "own_bonds_Å": {"Mo1–C2": 2.33, "Mo1–C4": 2.29, "C2–C4": 1.44, "Mo1–C6": 2.31, "C4–C6": 1.45, "Mo1–C8": 2.35, "C6–C8": 1.43, "Mo1–C10": 2.35, "C2–C10": 1.42, "C8–C10": 1.42, "Mo1–N12": 1.95}, "bader_charge_e": -0.43, "bader_charges_e": {"Mo1": 0.84, "C2": -0.13, "C4": -0.27, "C6": -0.13, "C8": -0.12, "C10": -0.12, "N12": -1.12}, "work_function_eV": {"clean": 4.15, "with_it": 3.57}, "d_band_centre_of_the_bonded_atoms_when_clean_eV": -0.3, "largest_move_of_a_slab_atom_Å": 0.17, "wavenumbers_cm-1": "1275i 74 94 120 145 149 154 229 319 349 352 405 532 572 579 618 657 771 772 793 813 818 872 926 938 988 997 1024 1048 1088 1212 1305 1343 1388 1391 1394 2644 3131 3141 3152 3156 3402", "structure_Å": "Mo1 0.00 0.00 1.61; C2 -1.94 -0.37 2.84; H3 -2.88 0.14 2.66; C4 -1.51 -1.60 2.22; H5 -2.20 -2.32 1.70; C6 -0.24 -1.97 2.80; H7 0.31 -2.88 2.60; C8 0.11 -0.96 3.75; H9 1.02 -0.93 4.33; C10 -0.93 0.02 3.77; H11 -0.93 0.93 4.35; N12 1.39 1.34 1.84; H13 2.12 1.45 2.54; H14 1.72 2.54 1.18; Mo(s) 1.46 1.34 -0.27; Mo(s) -1.60 -1.65 -0.26; Mo(s) -1.57 1.26 -0.22; Mo(s) 1.34 -1.60 -0.21"}}, "run_times": ["a search for a fragment's poses with the learned potential PET-MAD (122 atoms): 978 s on 16 vCPUs (AMD EPYC).", "a search for a step's saddles with the learned potential PET-MAD (122 atoms): 517 s on 16 vCPUs (AMD EPYC).", "rev-vdW-DF2 search for a saddle and its ends in our DFT code, with the learned potential PET-MAD choosing the steps, 2 runs (122 atoms): 883 to 2,488 s each on 16 vCPUs (AMD EPYC, Intel Xeon).", "rev-vdW-DF2 relaxation of a slab in our DFT code (108 atoms): 56 s on 16 vCPUs (AMD EPYC).", "rev-vdW-DF2 single point on a slab in our DFT code, with a search for lower electronic states, 3 runs (108 to 122 atoms): 31 to 1,487 s each on 16 vCPUs (AMD EPYC, Intel Xeon).", "r²SCAN+rVV10 single point on a slab in our DFT code, with a search for lower electronic states, 2 runs (108 to 122 atoms): 227 to 345 s each on 16 vCPUs (AMD EPYC).", "optB88-vdW single point on a slab in our DFT code, with a search for lower electronic states, 2 runs (108 to 122 atoms): 95 to 257 s each on 16 vCPUs (Intel Xeon).", "RPBE single point on a slab in our DFT code, with a search for lower electronic states, 2 runs (108 to 122 atoms): 122 to 246 s each on 16 vCPUs (Intel Xeon).", "searches for saddles and their ends with a learned potential, and not DFT (122 atoms): 21 s on one shared H100.", "rev-vdW-DF2 force constants of an adsorbate by finite differences in our DFT code, 3 runs (122 atoms): 481 to 1,017 s each on 16 vCPUs (AMD EPYC, Intel Xeon)."]}